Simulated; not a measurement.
{"formula": "KCo2SbCl8", "space_group": "R-3", "property": "relaxed structure and formation energy", "method": {"name": "r²SCAN+U+rVV10 (U = 2.3 eV on Co)", "program": "dft", "known_error": "On oxides and halides with a U in our tests, it missed measured formation enthalpies by 0.03 eV per atom and volumes by 2% on average. Its competing phases and elements may have used any of our builds. Put on one zero, their energies agreed within 0.13 meV per atom in nine of ten, but about one magnetic run in fifty ended in another state."}, "notes": ["A learned potential took the relaxation's first steps, and DFT finished it. No distortion of lower symmetry was looked for, except any that an order of spins or orbitals brings, so the crystal may be unstable against one.", "The values with spin–orbit coupling rest on a further run, with no atom moved and the spins started along c. All the others leave it out.", "The hull is built from a list of measured and predicted phases of these elements, in the same method. Most of those were relaxed by a learned potential and then loosely by DFT, which in a few left the potential's cell as it was.", "The energies of the metals with a U, and of O₂, F₂ and Cl₂, each have a shift that is fitted to measured formation enthalpies.", "A label such as Cl1 counts that element's sites, in the structure's order.", "The formation energy is relative to bcc K, Co's fitted energy, rhombohedral Sb and Cl₂'s fitted energy.", "Our list of phases has no other structure of this formula, so none was compared.", "In our tests on five chlorides and bromides, the gap in r²SCAN with a U was up to 1.5 eV too narrow.", "r²SCAN+U+rVV10 can choose the wrong magnetic order, or give one to a crystal that really has none."], "caution": "Some of these results are doubtful; see the notes after them.", "values": {"formation_energy_eV_per_atom": -1.163, "energy_above_hull_meV_per_atom": 91, "band_gap_eV": 2.9, "gap_is_direct": false, "least_direct_gap_eV": 2.93, "density_g_per_cm3": 2.99, "volume_Å3_per_atom": 25.99, "magnetic_order": "antiferromagnetic", "kind_of_order_is_decided_in_this_method": true, "net_moment_μB_per_formula_unit": 0.0, "formation_energy_with_spin_orbit_eV_per_atom": -1.16, "band_gap_with_spin_orbit_eV": 2.82, "dimensions_of_bonding": 3, "is_polar": false, "nearest_neighbours_Å": {"Co–Cl": 2.2, "Sb–Cl": 2.66, "K–Cl": 3.57}, "neighbours": {"K": "12 Cl (6 at 3.57 and 6 at 3.65 Å) [KCl₁₂ cuboctahedron]", "Co": "4 Cl (1 at 2.20 and 3 at 2.30 Å) [CoCl₄ tetrahedron]", "Sb": "6 Cl at 2.66 Å [SbCl₆ octahedron]", "Cl1": "1 Co at 2.20 Å and 3 K at 3.65 Å", "Cl2": "1 Co at 2.30 Å, 1 Sb at 2.66 Å (Co–Cl–Sb 120°) and 1 K at 3.57 Å"}, "lowest_mixture_of_other_formulas": [{"formula": "CoCl2", "space_group": "R-3m", "share_of_atoms": 0.5, "formation_energy_eV_per_atom": -1.06, "structure_is_from": "the Materials Project"}, {"formula": "K2SbCl5", "space_group": "P2_1/c", "share_of_atoms": 0.333, "formation_energy_eV_per_atom": -1.666, "structure_is_from": "the Materials Project"}, {"formula": "SbCl3", "space_group": "Pnma", "share_of_atoms": 0.167, "formation_energy_eV_per_atom": -1.015, "structure_is_from": "the Materials Project"}], "energy_above_that_mixture_meV_per_atom": 91}, "structure": {"cell": {"a": 6.327, "c": 26.987}, "sites": [["K", "3a", 0, 0, 0], ["Co", "6c", 0, 0, 0.2513], ["Sb", "3b", 0, 0, 0.5], ["Cl", "6c", 0, 0, 0.3327], ["Cl", "18f", 0.0003, 0.3142, 0.8903]], "relaxed_in": "r²SCAN+U+rVV10 (U = 2.3 eV on Co)", "before_relaxation": {"source": "a calculated one from the Alexandria database", "space_group": "R-3", "cell": {"a": 6.439, "c": 28.987}, "sites": [["K", "3a", 0, 0, 0], ["Co", "6c", 0, 0, 0.2469], ["Sb", "3b", 0, 0, 0.5], ["Cl", "6c", 0, 0, 0.3222], ["Cl", "18f", 0.0021, 0.3299, 0.8883]]}}, "notes_on_the_results": {"notes": ["Through its 4 Cl, Co shares corners with 3 Sb. Through its 6 Cl, Sb shares corners with 6 Co. That count leaves out K.", "Occupations of the d shells' natural orbitals, out of 1 for each spin, with U = 2.3 eV on Co: Co, majority 1.00 × 2, 0.99 × 3 and minority 0.99 × 2, 0.14, 0.10 × 2.", "The electrons with a U may settle in several states, and this is the lowest that a search found in this cell.", "The band gap is indirect, from the zone-boundary point k = (0, 0.5, 1) to a point near k = (0.65, −0.32, 0.36). The least direct gap lies at the zone-boundary point k = (0, 0.5, 1). Here k is in the reciprocal axes of the conventional cell."]}, "run_times": {"relaxation_and_ground_state": ["The learned potential PET-OMat, first guess at the structure, which DFT may not use (12 atoms): 9 s on 4 vCPUs (Intel Xeon).", "r²SCAN+U+rVV10 single point, 8 runs (12 atoms, spin-polarised): from 10 s (25 k-points, light settings) to 22 s (32 k-points) on 4 vCPUs (Intel Xeon), summing to 2.2 min.", "r²SCAN+U+rVV10 single point, 12 runs (spin-polarised, light settings): from 6 s (12 atoms, 64 k-points) to 20 s (24 atoms, 32 k-points) on 16 vCPUs, summing to 2.2 min.", "r²SCAN+U+rVV10 search for the lowest filling of the orbitals, 2 runs (12 atoms, 16 k-points, spin-polarised, light settings): 20 to 81 s each on 4 vCPUs (Intel Xeon).", "r²SCAN+U+rVV10 relaxation, 4 runs (12 atoms, spin-polarised): from 13 s (32 k-points, 7 steps) to 19 s (196 k-points, 2 steps) on 16 vCPUs (Intel Xeon), summing to 67 s.", "r²SCAN+U+rVV10 single point (12 atoms, 25 k-points, light settings): 16 s on 4 vCPUs (Intel Xeon).", "r²SCAN+U+rVV10 single point with band energies, 2 runs (12 atoms, 196 k-points, spin-polarised): 31 s (bands at 52 k-points) and 38 s (bands at 60 k-points) on 16 vCPUs (Intel Xeon).", "r²SCAN+U+rVV10 single point with band energies (12 atoms, 25 k-points, bands at 10 k-points, spin-polarised): 25 s on 4 vCPUs (Intel Xeon).", "r²SCAN+U+rVV10+SOC single point with band energies (12 atoms, 25 k-points, bands at 10 k-points): 12 s on 16 vCPUs (AMD EPYC).", "Together these used 94 vCPU-minutes."]}}